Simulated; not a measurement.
{"formula": "C15H10N4", "space_group": "P-1", "property": "spin–orbit splittings at the band edges", "method": {"name": "r²SCAN with spin–orbit coupling", "program": "dft", "known_error": "In our tests on 11 semiconductors with no atom heavier than tellurium, r²SCAN's split-off energies were typically 5% under the measured ones (in Carrier and Wei, arXiv:cond-mat/0403409), while its gaps are usually too narrow, and its spin splittings have had only one test against measurement (Sakano et al., arXiv:1205.3005)."}, "notes": ["The bands, and so the gap, were made self-consistent with spin–orbit coupling, with no atom moved.", "The crystal has an inversion, which with time reversal keeps every level twofold, so no band's spins are split.", "Coordinates of k are in the reciprocal axes of the conventional cell."], "caution": "The crystal's structure or ground state is in some doubt; see the notes after the results.", "structure": {"cell": {"a": 6.847, "b": 6.924, "c": 13.984, "alpha": 81.61, "beta": 90.38, "gamma": 71.29}, "sites": [["C", "2i", -0.0217, 0.2743, 0.0976], ["C", "2i", 0.0562, 0.1993, 0.7611], ["C", "2i", 0.0568, 0.7366, 0.9871], ["C", "2i", 0.0284, 0.2814, 0.1917], ["C", "2i", 0.0821, 0.2118, 0.8568], ["C", "2i", 0.0872, 0.7523, 0.0828], ["C", "2i", 0.0013, 0.7853, 0.4391], ["C", "2i", 0.1292, 0.6914, 0.7405], ["C", "2i", 0.142, 0.7773, 0.2805], ["C", "2i", 0.2284, 0.2619, 0.2261], ["C", "2i", 0.269, 0.2758, 0.3231], ["C", "2i", 0.284, 0.7342, 0.1232], ["C", "2i", 0.3107, 0.7462, 0.2189], ["C", "2i", 0.3882, 0.2279, 0.1614], ["C", "2i", 0.3736, 0.7477, 0.4188], ["H", "2i", 0.129, 0.0715, 0.578], ["H", "2i", -0.0539, 0.6554, 0.4336], ["H", "2i", 0.1888, 0.1693, 0.7171], ["H", "2i", 0.058, 0.7712, 0.5133], ["H", "2i", 0.2339, 0.1911, 0.8881], ["H", "2i", 0.4128, 0.7089, 0.0767], ["H", "2i", 0.3615, 0.7603, 0.4951], ["H", "2i", 0.4633, 0.7267, 0.2485], ["H", "2i", 0.5231, 0.4061, 0.5885], ["H", "2i", 0.4403, 0.863, 0.3854], ["N", "2i", 0.1687, 0.7837, 0.3753], ["N", "2i", 0.2534, 0.6718, 0.6837], ["N", "2i", 0.297, 0.2867, 0.4038], ["N", "2i", 0.4876, 0.8019, 0.8956]], "relaxed_in": "r²SCAN+rVV10", "starting_structure": "a measured one from the Crystallography Open Database"}, "values": {"r²SCAN_gap_without_the_coupling_eV": 0.99, "r²SCAN_gap_with_the_coupling_eV": 0.99, "valence_top_at": "near k = (−0.17, 0.19, 0.54)", "conduction_bottom_at": "near k = (0.21, 0.46, 0.33)", "valence_spin_splitting_meV": 0, "valence_spin_splitting_coefficient_α_eV_Å": 0, "conduction_spin_splitting_meV": 0, "conduction_spin_splitting_coefficient_α_eV_Å": 0}, "ground_state": {"method": "r²SCAN+rVV10", "program": "dft", "energy_above_hull_meV_per_atom": 367, "magnetic_order": "none"}, "notes_on_the_results": {"notes": ["Without the coupling, neither edge is a threefold level that lies clear of the other bands, so no split-off energy is given.", "The remaining notes are on the crystal's structure and ground state.", "The crystal's relaxation moved far from the starting structure.", "Its volume ends 7% smaller than in the measured structure from which it began. The calculation leaves out thermal and zero-point expansion.", "In our tests on crystals of molecules, so narrow a gap in r²SCAN+rVV10 was typically 25 to 40% narrower than HSE06's, which may itself be too narrow."]}, "run_times": {"this_property": ["r²SCAN single point, 2 runs (58 atoms): 8 s (18 k-points) and 49 s (72 k-points) on 16 vCPUs (Intel Xeon).", "r²SCAN single point with band energies, 3 runs (58 atoms, 40 k-points): from 26 s (bands at 132 k-points) to 47 s (bands at 90 k-points) on 16 vCPUs (Intel Xeon), summing to 1.9 min.", "r²SCAN+SOC single point with band energies (58 atoms, 24 k-points, with a search for the band edges over many further k-points): 31 s on 16 vCPUs (Intel Xeon).", "Together these used 54 vCPU-minutes."]}}